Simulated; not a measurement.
{"formula": "MgFeRh2", "space_group": "P4/mmm", "property": "Bader charges", "method": {"name": "r²SCAN, with Bader's analysis of the density", "program": "our DFT code", "known_error": "In our tests on over 100 crystals, our DFT code's and VASP's mean charges of an element differed by 0.01 e in the median, and by about 0.3 e at most, in perchlorates, where our DFT code's match a calculation with all the electrons."}, "notes": ["A Bader charge is not an oxidation state: in a salt it's usually smaller, and in an alloy it also counts how the atoms share the space.", "Our own script averages the atoms' charges, and gives any maximum of the density on a bond between two like atoms of a non-metal or metalloid to those atoms.", "Electrons between the atoms, as in an electride, count as an atom's unless the density has a maximum there.", "The remaining notes are on the crystal's structure and ground state.", "r²SCAN can give a metal moments that are too large, or that the real one lacks, and can choose the wrong order."], "structure": {"cell": {"a": 3.023, "c": 6.15}, "sites": [["Mg", "1a", 0, 0, 0], ["Fe", "1b", 0, 0, 0.5], ["Rh", "2h", 0.5, 0.5, 0.2662]], "relaxed_in": "r²SCAN", "starting_structure": "a calculated one from the Open Quantum Materials Database"}, "values": {"mean_charges_e": {"Mg": 1.58, "Fe": 0.7, "Rh": -1.14}, "mean_basin_volumes_Å3": {"Mg": 5.1, "Fe": 10.3, "Rh": 20.4}}, "ground_state": {"method": "r²SCAN", "program": "our DFT code", "energy_above_hull_meV_per_atom": 0, "magnetic_order": "ferromagnetic"}, "run_times": {"this_property": ["Our DFT code, r²SCAN single point with Bader charges (4 atoms, 3,872 k-points, spin-polarised): 71 s on 4 vCPUs (AMD EPYC)."]}}